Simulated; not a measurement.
{"formula": "C13H14N4O4", "space_group": "P-1", "property": "orbital make-up of the electronic states", "method": {"name": "r²SCAN+rVV10, with Löwdin's projections of the states", "program": "our DFT code", "known_error": "In our tests on 61 crystals, our DFT code and VASP agreed within 0.05 eV on a centre and 1 point on a share nine times in ten, but another choice of orbitals often changes a share by 10 to 60% of itself, and typically moves a centre by 0.1 eV, or by 0.3 for an early metal's d and 0.7 for a metal's p."}, "notes": ["Our DFT code projects the states on free atoms' orbitals, made orthogonal by Löwdin's method, and our own script averages over energy, so counts and shares are approximate.", "A shell's centre is the mean energy of the middle 80% of its filled states, over all its element's atoms, and its marks are the means around their 10% and 90% points. Its count includes its share of the bonds, so a formally empty shell has one too.", "What a shell has below the lowest energy that is counted, as in the 2s bands of N, O and F, is left out, so its count can be short.", "Energies are from the valence-band top, and states are counted down to −12 eV. A shell may have gaps between its marks, so its centre is a mean and needn't be a level. Weight in a distant band can pull a mark far out, and the centre too.", "The shares of the highest filled and the lowest empty state are means over any states that are degenerate with them. Those within 0.3 eV can differ, since a flatter band nearby can outweigh that state.", "The rest of the states lies in shells that aren't named, such as most elements' outer s, or in no orbital, as between the atoms."], "caution": "The crystal's structure or ground state is in some doubt; see the notes after the results.", "structure": {"cell": {"a": 6.843, "b": 7.24, "c": 12.915, "alpha": 90.9, "beta": 93.1, "gamma": 98.4}, "sites": [["C", "2i", 0.0003, 0.3605, 0.1684], ["C", "2i", 0.0902, 0.9479, 0.2405], ["C", "2i", 0.0872, 0.7345, 0.9203], ["C", "2i", 0.1243, 0.135, 0.4034], ["C", "2i", 0.2181, 0.0524, 0.3262], ["C", "2i", 0.1977, 0.4414, 0.1663], ["C", "2i", 0.2058, 0.3402, 0.9978], ["C", "2i", 0.2375, 0.2388, 0.4819], ["C", "2i", 0.2967, 0.8273, 0.9261], ["C", "2i", 0.3073, 0.5402, 0.2587], ["C", "2i", 0.4243, 0.072, 0.3299], ["C", "2i", 0.4429, 0.2583, 0.4879], ["C", "2i", 0.465, 0.8273, 0.5888], ["H", "2i", 0.0351, 0.8803, 0.5997], ["H", "2i", 0.083, 0.6256, 0.7638], ["H", "2i", 0.0866, 0.8416, 0.0958], ["H", "2i", 0.2072, 0.5686, 0.3177], ["H", "2i", 0.2375, 0.2706, 0.8469], ["H", "2i", 0.3022, 0.9784, 0.919], ["H", "2i", 0.3708, 0.803, 1.0005], ["H", "2i", 0.3053, 0.8123, 0.5849], ["H", "2i", 0.3777, 0.7763, 0.864], ["H", "2i", 0.3928, 0.6711, 0.2362], ["H", "2i", 0.413, 0.4545, 0.2917], ["H", "2i", 0.4429, 0.415, 0.9122], ["H", "2i", 0.4977, 0.0083, 0.2695], ["H", "2i", 0.5273, 0.3388, 0.5507], ["O", "2i", 0.0456, 0.685, 0.4499], ["O", "2i", 0.0878, 0.0994, 0.7494], ["O", "2i", 0.1837, 0.9163, 0.1585], ["O", "2i", 0.2365, 0.4348, 0.6245], ["N", "2i", 0.0159, 0.2542, 0.9949], ["N", "2i", 0.1361, 0.3357, 0.5581], ["N", "2i", 0.2996, 0.4323, 0.0817], ["N", "2i", 0.3069, 0.334, 0.9125]], "relaxed_in": "r²SCAN+rVV10", "starting_structure": "a measured one from the Crystallography Open Database"}, "values": {"filled_shells": {"C 2p": {"electrons_per_atom": 2.6, "centre_eV": -5.25, "lower_mark_eV": -9.4, "upper_mark_eV": -1.9}, "H 1s": {"electrons_per_atom": 0.6, "centre_eV": -5.94, "lower_mark_eV": -10.0, "upper_mark_eV": -3.6}, "O 2p": {"electrons_per_atom": 4.5, "centre_eV": -4.09, "lower_mark_eV": -8.9, "upper_mark_eV": -1.6}, "N 2p": {"electrons_per_atom": 3.3, "centre_eV": -5.15, "lower_mark_eV": -9.9, "upper_mark_eV": -0.7}}, "shares_within_0.3_eV_of_the_valence_band_top_percent": {"N 2p": 66, "C 2p": 31, "H 1s": 1, "O 2p": 1, "the rest": 1}, "shares_within_0.3_eV_of_the_conduction_band_bottom_percent": {"O 2p": 42, "C 2p": 30, "N 2p": 25, "the rest": 3}, "shares_of_the_highest_filled_state_percent": {"N 2p": 66, "C 2p": 32, "H 1s": 1, "O 2p": 1, "the rest": 1}, "shares_of_the_lowest_empty_state_percent": {"O 2p": 41, "C 2p": 33, "N 2p": 24, "the rest": 2}}, "ground_state": {"method": "r²SCAN+rVV10", "program": "our DFT code", "energy_above_hull_meV_per_atom": 256, "magnetic_order": "none"}, "notes_on_the_results": {"notes": ["The remaining notes are on the crystal's structure and ground state.", "Its volume ends 8% smaller than in the measured structure from which it began. The calculation leaves out thermal and zero-point expansion.", "In our tests on crystals of molecules, so narrow a gap in r²SCAN+rVV10 was typically 25 to 40% narrower than HSE06's, which may itself be too narrow."]}, "run_times": {"this_property": ["Our DFT code, r²SCAN+rVV10 single point with density of states (70 atoms, 48 k-points, 320-point k-mesh for the density of states): 2.5 min on 16 vCPUs (AMD EPYC)."]}}